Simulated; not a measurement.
{"formula": "Pb3ZrTi2O9", "space_group": "Pmm2", "property": "surface energy and band edges", "of": {"face": "(1 1 0)", "termination": "half a plane of O, with PbTiO at 0.63 Å, 2 O at 1.24 Å and PbZrO at 1.88 Å beneath it as cut"}, "method": {"name": "r²SCAN on a slab, with HSE06 for the band edges that are marked so", "program": "dft", "known_error": "In our tests on ten faces, ionisation energies were on average 0.4 eV off in HSE06 and 0.8 in r²SCAN, and up to 1.1 and 1.7 too low (MgO), and seven faces' affinities 0.3 and 0.4 eV off on average, and up to 0.9 and 1.2; the surface energy is untested."}, "notes": ["The cut leaves half of one plane on each side, and a face that ends in a whole plane can have very different values.", "The slab is bare and stoichiometric. A learned potential (PET-OMat) chose its cut and starting positions, from which r²SCAN relaxed it, with its middle held. A reconstruction may have been missed.", "The remaining notes are on the crystal's structure and ground state.", "The gap in r²SCAN is typically 20 to 30% too narrow, by our tests."], "caution": "Some of these results are doubtful; see the notes after them.", "values": {"surface_energy_J_per_m2": 0.83, "ionisation_energy_eV": 6.13, "electron_affinity_eV": 3.66, "ionisation_energy_hse06_eV": 6.53, "electron_affinity_hse06_eV": 3.14, "gap_at_face_eV": 2.46, "tensile_surface_stress_averaged_over_directions_N_per_m": 1.2, "outer_atoms_move_out_from_slab_middle_A": {"O": {"least": -0.14, "greatest": 0.24}}}, "structure": {"cell": {"a": 3.965, "b": 11.792, "c": 4.367}, "sites": [["Pb", "1a", 0, 0, 0], ["Pb", "2g", 0, 0.3251, 0.0011], ["Zr", "1d", 0.5, 0.5, 0.5586], ["Ti", "2h", 0.5, 0.1622, 0.5511], ["O", "1b", 0, 0.5, 0.6613], ["O", "1c", 0.5, 0, 0.6529], ["O", "1d", 0.5, 0.5, 0.1114], ["O", "2g", 0, 0.1625, 0.6438], ["O", "2h", 0.5, 0.163, 0.1517], ["O", "2h", 0.5, 0.3231, 0.6486]], "relaxed_in": "r²SCAN", "starting_structure": "a calculated one from the Materials Project", "slab": {"atoms": 150, "thickness_A": 18.8, "surface_cell": {"a": 8.73, "b": 12.44, "gamma": 90.0}}}, "ground_state": {"method": "r²SCAN", "program": "dft", "energy_above_hull_meV_per_atom": 23, "magnetic_order": "none"}, "notes_on_the_results": {"notes": ["Relaxing forms new Ti–O bonds of 1.87 Å in place of severed ones.", "It moves O atoms by up to 1.6 Å, so the values are of a face that has rearranged, and may no longer end as it was cut.", "The surface energy isn't converged with thickness: a thinner slab gives 0.9 J/m².", "The surface stress isn't converged with thickness: a thinner slab gives 0.5 N/m.", "The cut breaks 14.7 Pb–O (2.50 to 2.84 Å), 5.5 Ti–O (1.96 to 2.02 Å) and 1.8 Zr–O (2.03 Å) bonds per nm², besides 3.7 Pb–O (2.90 Å) contacts, for the two new faces together.", "The values leave out spin–orbit coupling, which takes the crystal's gap from 2.46 to 2.44 eV, and can move both band edges."]}, "run_times": {"this_property": ["The learned potential PET-OMat, first guess at the structure, which DFT may not use (15 atoms): 14 s on 4 vCPUs (AMD EPYC).", "The learned potential PET-OMat, screening and relaxations of candidate slabs, 4 runs (at most 128 atoms): from 60 s (1 face) to 11 min (12 faces) on 16 vCPUs, summing to 17 min.", "r²SCAN single point, 10 runs (cell with vacuum): from 19 s (45 atoms, 10 k-points) to 2.2 min (150 atoms, 6 k-points) on 16 vCPUs (AMD EPYC), summing to 8.7 min.", "r²SCAN single point, 10 runs: from 15 s (15 atoms, 90 k-points) to 47 s (45 atoms, 6 k-points, cell with vacuum) on 4 vCPUs (AMD EPYC), summing to 4.7 min.", "r²SCAN relaxation in a fixed cell, 8 runs (cell with vacuum): from 12 s (15 atoms, 20 k-points, 7 steps) to 5.8 min (150 atoms, 4 k-points, 16 steps) on 16 vCPUs (AMD EPYC), summing to 13 min.", "r²SCAN single point with band energies, 4 runs (cell with vacuum): from 36 s (30 atoms, 30 k-points, bands at 39 k-points) to 5.6 min (150 atoms, 6 k-points, bands at 14 k-points) on 16 vCPUs (AMD EPYC), summing to 9.3 min.", "r²SCAN single point with band energies, 2 runs (15 atoms, bands at 1 k-point): 11 s (36 k-points) and 16 s (50 k-points) on 4 vCPUs (AMD EPYC).", "HSE06 single point with band energies (15 atoms, 50 k-points, bands at 5 k-points): 18 s on 16 vCPUs (AMD EPYC 9R45).", "HSE06 single point, 3 runs (cell with vacuum): from 69 s (15 atoms, 12 k-points) to 15 min (45 atoms, 6 k-points) on 16 vCPUs (AMD EPYC), summing to 21 min.", "HSE06 single point (90 atoms, 2 k-points, cell with vacuum): 45 min on 32 vCPUs (AMD EPYC).", "Together these used 43 vCPU-hours.", "These runs were for 5 cuts of its faces together."]}}